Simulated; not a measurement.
{"formula": "Mg2ZnP2", "space_group": "P3m1", "property": "point defect", "of": {"defect": "Li on Zn's site"}, "method": {"name": "HSE06 supercell at one k-point, with the atoms held where r²SCAN left them after a search in PBEsol, and corrected for its size", "program": "VASP 6.6.1, with our DFT code for the band gap and the permittivities, and pydefect 0.10.1 for the correction"}, "notes": ["Charges from +1 to −1 were calculated, in a supercell of 50 atoms whose images lie 9.6 Å apart. There, at one mean-value k-point, away from Γ, VASP relaxed nine defect structures with PBEsol, and then, with r²SCAN, the best at each charge that the defect held. A relaxation stops, often at its first step in the second functional, once it is predicted to gain under 4 meV more in the first or 8 meV in the second, and that gain is counted. One that runs out of steps may have up to 50 meV left. The size correction (after Kumagai and Oba) uses a static permittivity of 22 to 26 by axis.", "Only the nearest neighbours are listed, so longer bonds may be left out.", "A shallow level's depth isn't the hybrid's own, since the model takes its mass and permittivity from the study in r²SCAN.", "The remaining notes are on the crystal's structure and ground state.", "The gap in r²SCAN is typically 20 to 30% too narrow, by our tests."], "caution": "Some of these results are doubtful; see the notes after them.", "structure": {"cell": {"a": 4.015, "c": 6.551}, "sites": [["Mg", "1a", 0, 0, 0], ["Mg", "1b", "1/3", "2/3", 0.3596], ["Zn", "1c", "2/3", "1/3", 0.7272], ["P", "1a", 0, 0, 0.6099], ["P", "1c", "2/3", "1/3", 0.1335]], "relaxed_in": "r²SCAN", "starting_structure": "a calculated one from the Materials Project"}, "values": {"host_band_gap_eV": 1.65, "stable_charges": [0, -1], "transition_levels": [{"charges": "0/-1", "above_valence_band_eV": 0.0, "below_conduction_band_eV": 1.65, "kind": "shallow acceptor"}]}, "ground_state": {"method": "r²SCAN", "program": "our DFT code", "energy_above_hull_meV_per_atom": 15, "magnetic_order": "none"}, "notes_on_the_results": {"notes": ["VASP then ran HSE06 on two of the defect's structures and on the perfect cell, with the atoms held. Those are the states that were stable in r²SCAN or might become so, and the hybrid hasn't tested any other charge. The valence-band top is the perfect cell's highest level, moved by r²SCAN's step from its k-point to the true top, and the gap of 1.7 eV is HSE06's by our DFT code.", "As the Fermi level rises through the gap, the defect's charge goes from 0 to −1. (0/−1) is shallow: no deeper state of its hole was found, and a hydrogen-like model with a calculated band mass of 0.4 free-electron masses binds it by under 0.01 eV. No positive state was found to be stable in the gap.", "Counting from the valence-band top, the study from r²SCAN's energies, in the same gap, has (0/−1) shallow, under 0.01 eV from the valence-band top by a hydrogen-like model.", "At a charge of −1, it has 4 P at 2.50 to 2.83 Å and 3 Mg at 2.94 to 2.98 Å, where Zn had 4 P at 2.44 to 2.66 Å and 3 Mg at 2.93 Å.", "In HSE06 some of the charge is in a band at a charge of 0, so that state is left out.", "These further numbers aren't settled. A state at a charge of 0 isn't counted, since some of the charge is in a band. If it is counted, then by HSE06's own states, at 0 and −1, (0/−1) lies 0.05 eV above the valence-band top. The energy of so spread a hole depends on the cell. At its one k-point, the perfect crystal's highest filled level lies 0.21 eV below the valence-band top, and the hole gains up to 0.14 eV by exchange with itself."], "on_the_method": {"known_error": "Only two deep acceptors' levels were checked, which were 0.06 and 0.13 eV deeper than measured."}}, "run_times": {"this_property": ["Our DFT code, r²SCAN single point (5 atoms, 144 k-points): 5 s on 4 vCPUs (AMD EPYC).", "Our DFT code, HSE06 single point with band energies (5 atoms, 196 k-points, bands at 3 k-points): 33 s on 16 vCPUs (AMD EPYC).", "Our DFT code, r²SCAN single point with band energies (5 atoms, 243 k-points, bands at 4 k-points): 6 s on 4 vCPUs (AMD EPYC).", "Our DFT code, r²SCAN DFPT Γ-point phonons, permittivity and Born charges with their ground state (5 atoms, 196 k-points, 600-point k-mesh for the density and further k-points of its own for the field's response): 52 s on 4 vCPUs (AMD EPYC 9R45).", "pydefect, finite-size charge corrections, 9 runs: 2 to 3 s each on 4 vCPUs (AMD EPYC), summing to 22 s.", "Its runs, timed or not, include those on the perfect crystal, and the semilocal search for the defect's structures."]}}